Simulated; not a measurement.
{"formula": "AgPdSbSe3", "space_group": "P2_12_12_1", "property": "orbital make-up of the electronic states", "method": {"name": "r²SCAN+rVV10, with Löwdin's projections of the states", "program": "our DFT code", "known_error": "In our tests on 61 crystals, our DFT code and VASP agreed within 0.05 eV on a centre and 1 point on a share nine times in ten, but another choice of orbitals often changes a share by 10 to 60% of itself, and typically moves a centre by 0.1 eV, or by 0.3 for an early metal's d and 0.7 for a metal's p."}, "notes": ["Our DFT code projects the states on free atoms' orbitals, made orthogonal by Löwdin's method, and our own script averages over energy, so counts and shares are approximate.", "A shell's centre is the mean energy of the middle 80% of its filled states, over all its element's atoms, and its marks are the means around their 10% and 90% points. Its count includes its share of the bonds, so a formally empty shell has one too.", "Energies are from the valence-band top, and states are counted down to −12 eV, or −17 for Sb 5s, Sb 5p and Se 4p. A shell may have gaps between its marks, so its centre is a mean and needn't be a level. Weight in a distant band can pull a mark far out, and the centre too.", "The shares of the highest filled and the lowest empty state are means over any states that are degenerate with them. Those within 0.3 eV can differ, since a flatter band nearby can outweigh that state.", "The rest of the states lies in shells that aren't named, such as most elements' outer s, or in no orbital, as between the atoms. Most metals' empty p shells aren't projected on, so their neighbours' counts and shares take in part of that weight.", "These states are calculated without spin–orbit coupling, which would split Sb 5p and Se 4p.", "The remaining notes are on the crystal's structure and ground state.", "r²SCAN+rVV10 puts Cu's and Ag's filled d levels too high, so such a compound's gap is typically 0.6 to 1.1 eV too narrow, and can close."], "caution": "The crystal's structure or ground state is in some doubt; see the notes after the results.", "structure": {"cell": {"a": 4.88, "b": 8.28, "c": 14.028}, "sites": [["Ag", "4a", 0.0488, 0.1841, 0.4493], ["Pd", "4a", 0.0247, 0.5944, 0.7402], ["Sb", "4a", 0.0597, 0.1801, 0.1324], ["Se", "4a", 0.1987, 0.1015, 0.9197], ["Se", "4a", 0.2422, 0.3336, 0.7076], ["Se", "4a", 0.3023, 0.444, 0.4012]], "relaxed_in": "r²SCAN+rVV10", "starting_structure": "a calculated one from the Open Quantum Materials Database"}, "values": {"filled_shells": {"Ag 4d": {"electrons_per_atom": 9.8, "centre_eV": -3.92, "lower_mark_eV": -5.1, "upper_mark_eV": -2.3}, "Pd 4d": {"electrons_per_atom": 9.0, "centre_eV": -2.88, "lower_mark_eV": -5.0, "upper_mark_eV": -1.3}, "Sb 5s": {"electrons_per_atom": 1.9, "centre_eV": -8.65, "lower_mark_eV": -12.6, "upper_mark_eV": -2.4}, "Sb 5p": {"electrons_per_atom": 2.6, "centre_eV": null, "lower_mark_eV": null, "upper_mark_eV": -1.3}, "Se 4p": {"electrons_per_atom": 4.5, "centre_eV": -3.17, "lower_mark_eV": -5.8, "upper_mark_eV": -0.7}}, "shares_within_0.3_eV_of_the_valence_band_top_percent": {"Se 4p": 65, "Pd 4d": 13, "Ag 4d": 10, "Sb 5s": 4, "Sb 5p": 3, "the rest": 4}, "shares_within_0.3_eV_of_the_conduction_band_bottom_percent": {"Se 4p": 42, "Pd 4d": 22, "Sb 5p": 20, "Ag 4d": 3, "the rest": 14}, "shares_of_the_highest_filled_state_percent": {"Se 4p": 66, "Pd 4d": 12, "Ag 4d": 8, "Sb 5s": 7, "Sb 5p": 3, "the rest": 4}, "shares_of_the_lowest_empty_state_percent": {"Se 4p": 31, "Pd 4d": 21, "Sb 5p": 20, "Ag 4d": 3, "the rest": 24}}, "ground_state": {"method": "r²SCAN+rVV10", "program": "our DFT code", "energy_above_hull_meV_per_atom": 22, "magnetic_order": "none"}, "notes_on_the_results": {"notes": ["Part of Sb 5p lies far down, among the s bands, which pull its lower mark down to −10.0 eV, and can pull its centre too, which comes out at −3.80 eV, so neither is given as a value.", "The remaining notes are on the crystal's structure and ground state.", "The crystal's relaxation moved far from the starting structure."]}, "run_times": {"this_property": ["Our DFT code, r²SCAN+rVV10 single point with density of states (24 atoms, 72 k-points, 336-point k-mesh for the density of states): 3.5 min on 16 vCPUs (AMD EPYC)."]}}